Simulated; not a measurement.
{"formula": "V6FeIr", "space_group": "Amm2", "property": "Bader charges", "method": {"name": "r²SCAN, with Bader's analysis of the density", "program": "our DFT code", "known_error": "In our tests on over 100 crystals, our DFT code's and VASP's mean charges of an element differed by 0.01 e in the median, and by about 0.3 e at most, in perchlorates, where our DFT code's match a calculation with all the electrons."}, "notes": ["Sites are numbered by element in the order of the structure's list, and are given only where an element's atoms differ by 0.05 e or more.", "A Bader charge is not an oxidation state: in a salt it's usually smaller, and in an alloy it also counts how the atoms share the space.", "Our own script averages the atoms' charges, and gives any maximum of the density on a bond between two like atoms of a non-metal or metalloid to those atoms.", "Electrons between the atoms, as in an electride, count as an atom's unless the density has a maximum there.", "The values leave out spin–orbit coupling.", "The remaining notes are on the crystal's structure and ground state.", "r²SCAN puts the magnetic metals Cr, Fe and Co too low in energy beside many of their compounds, so one that has been made can seem unstable, most of all where that element is among its competing phases.", "r²SCAN can give a metal moments that are too large, or that the real one lacks, and can choose the wrong order."], "caution": "The crystal's structure or ground state is in some doubt; see the notes after the results.", "structure": {"cell": {"a": 4.18, "b": 5.935, "c": 8.374}, "sites": [["V", "2a", 0, 0, 0], ["V", "2b", 0.5, 0, 0.2508], ["V", "4d", 0, 0.2428, 0.2495], ["V", "4e", 0.5, 0.2511, 0.5002], ["Fe", "2a", 0, 0, 0.4988], ["Ir", "2b", 0.5, 0, 0.7485]], "relaxed_in": "r²SCAN", "starting_structure": "a calculated one from the Alexandria database"}, "values": {"mean_charges_e": {"V": 0.51, "Fe": -0.86, "Ir": -2.22}, "charges_of_unlike_sites_e": {"V1": 0.28, "V2": 0.29, "V3": 0.62, "V4": 0.64}, "mean_basin_volumes_Å3": {"V": 11.2, "Fe": 14.8, "Ir": 21.7}}, "ground_state": {"method": "r²SCAN", "program": "our DFT code", "energy_above_hull_meV_per_atom": 52, "magnetic_order": "ferrimagnetic"}, "notes_on_the_results": {"notes": ["The remaining notes are on the crystal's structure and ground state.", "Another structure of this formula, one from OQMD in space group Pm-3, lies 49 meV per atom below the crystal."]}, "run_times": {"this_property": ["Our DFT code, r²SCAN single point with Bader charges (8 atoms, 1,000 k-points, spin-polarised): 1.9 min on 16 vCPUs (Intel Xeon)."]}}